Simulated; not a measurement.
{"formula": "Ba2RhPtBi4", "space_group": "Amm2", "property": "plasma frequency and Fermi velocity", "method": {"name": "r²SCAN+rVV10", "program": "The DFT code and BoltzTraP2 26.3.1", "known_error": "In our tests on 28 metals, its plasma frequencies missed the measured ones by 13% in the median and were mostly too high, most of all in the magnets Fe and FeSn, at 1.7 and 2.6 times the measured."}, "notes": ["BoltzTraP2 interpolated the bands from 384 irreducible k-points. The sums over the Fermi surface are at 300 K, without spin–orbit coupling. The plasma frequency is Drude's, unscreened. All electrons are taken to have one mean free path λ, which isn't calculated. Correlations that make electrons heavier are left out."], "values": {"plasma_frequency_eV": 3.14, "rms_fermi_velocity_1e5_m_per_s": 5.12, "resistivity_times_mean_free_path_1e-16_ohm_m2": 28.2, "lowest_plasma_frequency_eV": 2.04, "highest_plasma_frequency_eV": 4.07, "resistivity_times_mean_free_path_along_best_axis_1e-16_ohm_m2": 19.0, "resistivity_times_mean_free_path_along_worst_axis_1e-16_ohm_m2": 56.3}, "structure": {"cell": {"a": 5.061, "b": 4.946, "c": 19.171}, "sites": [["Ba", "2a", 0, 0, 0], ["Ba", "2b", 0.5, 0, 0.2157], ["Rh", "2a", 0, 0, 0.7978], ["Pt", "2b", 0.5, 0, 0.4234], ["Bi", "2a", 0, 0, 0.3588], ["Bi", "2a", 0, 0, 0.6591], ["Bi", "2b", 0.5, 0, 0.5647], ["Bi", "2b", 0.5, 0, 0.8557]], "relaxed_in": "r²SCAN+rVV10", "starting_structure": "a calculated one from the Open Quantum Materials Database"}, "ground_state": {"method": "r²SCAN+rVV10", "program": "dft", "energy_above_hull_meV_per_atom": 0, "magnetic_order": "none"}, "notes_on_the_results": {"notes": ["The plasma frequency is 4.07 eV along b, 2.97 along a and 2.04 along c, with a root mean square of 3.14. On their own k-mesh, these sums have 0.43 states per eV and atom at the Fermi level.", "The resistivity times λ is 19.0 × 10⁻¹⁶ Ω m² along b, 27.8 along a and 56.3 along c, with a harmonic mean of 28.2."]}, "run_times": {"this_property": ["r²SCAN+rVV10 single point with band energies, 5 runs (8 atoms, 216 k-points): from 14 s (bands at 65 k-points) to 27 s (bands at 320 k-points) on 16 vCPUs (AMD EPYC), summing to 1.8 min.", "BoltzTraP2, band interpolation and Boltzmann transport, 3 runs (8 atoms): from 4 s (4 bands, 65 irreducible k-points) to 5 s (5 bands, 384 irreducible k-points) on 4 vCPUs (AMD EPYC), summing to 14 s.", "Together these used 30 vCPU-minutes."]}}